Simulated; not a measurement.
{"formula": "RbTeF6", "space_group": "R-3m", "property": "electric field gradients and quadrupole couplings", "method": {"name": "r²SCAN", "program": "dft", "known_error": "In our tests on 74 crystals, none a known magnet or with a U, 83 quadrupole couplings lay typically 10% from the measured ones, but small ones can be far off, and in four salts with nearly degenerate d orbitals Fe's Mössbauer splittings were mostly 1.6 to 3 times too large."}, "notes": ["The gradients are for atoms at rest. Vzz is the tensor's principal value of largest size. A coupling is the size of eQVzz/h, for the isotope's tabulated quadrupole moment Q (Stone, IAEA, INDC(NDS)-0833, 2021).", "Spin–orbit coupling is left out, which can move the gradients at and beside Te. In our tests it moved some heavy elements' by next to nothing, and Bi's in Bi₂Se₃ by over half.", "The gradients are those of the magnetic state, whose order, uneven filling of the orbitals or slight distortion can give a site a gradient or an asymmetry that the structure's symmetry forbids. Where it makes a site's atoms differ, the largest is given. An NQR line leaves out the hyperfine field of that order, which would split it.", "The remaining notes are on the crystal's structure and ground state.", "r²SCAN can choose the wrong magnetic order, or give one to a crystal that really has none."], "caution": "The crystal's structure or ground state is in some doubt; see the notes after the results.", "values": {"sites": {"Rb": {"Vzz_1e21_V_per_m2": 2.92, "asymmetry": 0.0, "Vzz_axis": "along c", "isotope": "87Rb", "quadrupole_coupling_size_MHz": 9.43, "highest_NQR_line_MHz": 4.71}, "Te": {"Vzz_1e21_V_per_m2": -1.53, "asymmetry": 0.0}, "F": {"Vzz_1e21_V_per_m2": 15.1, "asymmetry": 0.09}}}, "structure": {"cell": {"a": 7.852, "c": 7.791}, "sites": [["Rb", "3a", 0, 0, 0], ["Te", "3b", 0, 0, 0.5], ["F", "18h", 0.1156, 0.8844, 0.6502]], "relaxed_in": "r²SCAN", "starting_structure": "a calculated one from the Alexandria database"}, "ground_state": {"method": "r²SCAN", "program": "dft", "energy_above_hull_meV_per_atom": 67, "magnetic_order": "ferromagnetic", "kind_of_order_is_decided_in_this_method": false}, "notes_on_the_results": {"notes": ["The remaining notes are on the crystal's structure and ground state.", "The crystal's relaxation began in space group C2/m with 8 atoms in the primitive cell, and ended within 0.03 Å of the higher symmetry of space group R-3m.", "The magnetic order is undecided, since a rougher run with opposed spins, which are slight within the atomic spheres, ended near or below parallel spins and wasn't followed up.", "In r²SCAN, a gap as narrow as this crystal's is often half the real one, or less.", "By the formula's charges, its Te has a partly filled s shell, so in the real crystal those ions may split into two valences, and have no moments. In our tests the lowest forms of BaBiO₃, SrBiO₃ and BiO₂ had two Bi sites and no moments."]}, "run_times": {"this_property": ["r²SCAN single point with electric field gradients (8 atoms, 270 k-points, spin-polarised): 12 s on 16 vCPUs (Intel Xeon)."]}}